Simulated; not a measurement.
{"formula": "LaBr3", "space_group": "P6_3/m", "property": "the band gap in LAK, TASK, mTASK or HLE17, semilocal stand-ins for a hybrid", "method": {"name": "a meta-GGA made for gaps, starting from the crystal as relaxed in r²SCAN+rVV10", "program": "VASP 6.6.1", "settings": {"functional": "mTASK"}, "run_in": "mTASK", "in_general": "Each meta-GGA is self-consistent on the ground state's structure and magnetic order, without spin–orbit coupling. In our tests against measured gaps, mean errors for s–p semiconductors and wide-gap insulators were: TASK +0.1 and −0.5 eV, mTASK +0.4 and +0.5, LAK −0.2 and −2.4, HLE17 −0.3 and −1.7, and r²SCAN −0.6 and −2.5. All were low for oxides with empty d shells, and TASK averaged −0.7 in oxides and fluorides. VASP gives the levels, and our own scripts find the band edges. Any check in GPAW calls Libxc through a wrapper of our own for LAK and HLE17, and makes some of its PAW files afresh."}, "structure": {"cell": {"a": 7.964, "c": 4.509}, "sites": [["La", "2c", "1/3", "2/3", 0.25], ["Br", "6h", 0.3841, 0.086, 0.25]], "relaxed_in": "r²SCAN+rVV10", "starting_structure": "a measured one from the Crystallography Open Database"}, "values": {"band_gap_in_mTASK_in_eV": 4.27, "excess_of_the_least_direct_gap_over_the_band_gap_in_mTASK_in_eV": 0.08}, "notes_on_the_results": {"notes": ["Band gap in mTASK, by VASP, on the structure that r²SCAN+rVV10 gave: 4.27 eV, indirect, from Γ to A. The least direct gap is 4.36 eV, at Γ.", "Band gap in r²SCAN+rVV10 itself, by our DFT code in the ground state: 3.61 eV, direct, at Γ."]}, "run_times": {"this_calculation": ["VASP, mTASK ground state and band-edge search (8 atoms, 45 k-points): 6.0 min on 16 vCPUs (AMD EPYC)."]}}